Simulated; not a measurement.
{"formula": "Sc3TaO7", "space_group": "C222_1", "property": "electronic permittivity and Born charges", "method": {"name": "HSE06 perturbation theory, with the ions held, on the structure from r²SCAN", "program": "dft", "known_error": "In our tests of HSE06 on 19 crystals without moments, the electronic permittivity was typically 2% from the measured one, and at worst 35% too low."}, "notes": ["Those differ slightly, which adds to the error of any difference between the runs, and can by itself fail a check.", "The indices and the reflectance, at normal incidence, hold well below the gap and above the vibrations, and the polarisability is by Clausius and Mossotti's relation. A single permittivity is a mean over directions, and the single index and the reflectance follow from the mean electronic permittivity. The principal indices are listed lowest first, and the birefringence is their spread.", "Tensors have x along a and y in the plane of a and b, and a Born tensor is that of the atom at its site's listed position, with a row for each direction of the field. An element's sites are numbered in the structure's order.", "The values leave out spin–orbit coupling.", "The remaining notes are on the crystal's structure and ground state.", "In a wide-gap oxide of Ti, V, Nb, Ta, Mo or W, the gap in r²SCAN is typically 0 to 15% below the measured edge of absorption, by our tests."], "caution": "Some of these results are doubtful; see the notes after them.", "values": {"electronic_permittivity": 4.31, "refractive_index": 2.08, "principal_refractive_indices": [2.04, 2.086, 2.104], "birefringence": 0.065, "reflectance_below_the_gap": 0.122, "electronic_polarisability_Å3_per_formula_unit": 16.1, "electronic_permittivity_tensor": [[4.35, 0, 0], [0, 4.43, 0], [0, 0, 4.16]], "born_charges_e": [{"site": "Sc1", "mean": 3.68, "tensor": [[3.5, 0, 0], [0, 3.59, 0.01], [0, -0.05, 3.93]]}, {"site": "Sc2", "mean": 4.0, "tensor": [[3.94, -0.03, 0.35], [0.1, 4.3, -0.03], [0.15, 0.04, 3.75]]}, {"site": "Ta", "mean": 6.57, "tensor": [[6.84, 0, 0], [0, 6.69, -0.45], [0, -0.84, 6.19]]}, {"site": "O1", "mean": -2.57, "tensor": [[-3.01, 0, 0.26], [0, -2.64, 0], [0.17, 0, -2.06]]}, {"site": "O2", "mean": -2.75, "tensor": [[-1.75, 0, 0.05], [0, -2.29, 0], [0.05, 0, -4.2]]}, {"site": "O3", "mean": -2.56, "tensor": [[-2.71, 0, 0.23], [0, -2.46, 0], [0.29, 0, -2.51]]}, {"site": "O4", "mean": -2.58, "tensor": [[-2.5, 1.41, 0.43], [1.33, -2.99, -0.39], [0.46, -0.58, -2.25]]}, {"site": "O5", "mean": -2.6, "tensor": [[-2.87, 0.71, -0.1], [0.62, -2.75, 0.13], [-0.3, 0.43, -2.18]]}]}, "structure": {"cell": {"a": 7.227, "b": 10.016, "c": 7.079}, "sites": [["Sc", "4a", 0.0466, 0, 0], ["Sc", "8c", 0.2302, 0.2649, 0.2396], ["Ta", "4a", 0.5034, 0, 0], ["O", "4b", 0, 0.1453, 0.25], ["O", "4b", 0, 0.417, 0.25], ["O", "4b", 0, 0.8743, 0.25], ["O", "8c", 0.1805, 0.367, 0.943], ["O", "8c", 0.2148, 0.3749, 0.5269]], "relaxed_in": "r²SCAN", "starting_structure": "a guess, made by putting other elements into another crystal's structure, and relaxing or resizing it with learned potentials"}, "ground_state": {"method": "r²SCAN", "program": "dft", "energy_above_hull_meV_per_atom": 95, "magnetic_order": "none"}, "notes_on_the_results": {"notes": ["The field's k-mesh was a little too coarse. So HSE06's response is corrected by two thirds of the change that r²SCAN shows from that mesh to a converged one, since HSE06's electronic permittivity changed by about that share in our tests. Uncorrected, the mean electronic permittivity is 4.24.", "The structure's stability wasn't tested in HSE06. In r²SCAN a vibration at Γ is imaginary, at 59i cm⁻¹.", "The remaining notes are on the crystal's structure and ground state.", "Learned potentials relaxed some other structures of this formula and put them higher, and DFT didn't calculate them, so one may still be lower."]}, "run_times": {"this_property": ["HSE06 single point (22 atoms, 8 k-points): 13 s on 16 vCPUs (AMD EPYC).", "HSE06 DFPT permittivity and Born charges with their ground state (22 atoms, 8 k-points): 6.0 min on 16 vCPUs (AMD EPYC).", "r²SCAN DFPT permittivity and Born charges with their ground state (22 atoms, 8 k-points): 2.1 min on 4 vCPUs (AMD EPYC).", "r²SCAN DFPT permittivity and Born charges with their ground state (22 atoms, 48 k-points, further k-points of its own for the field's response): 25 s on 16 vCPUs (AMD EPYC).", "Together these used 1.9 vCPU-hours."]}}